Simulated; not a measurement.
{"formula": "MgMn4O8", "space_group": "R-3m", "property": "orbital make-up of the electronic states", "method": {"name": "r²SCAN+U (U = 1.7 eV on Mn), with Löwdin's projections of the states", "program": "our DFT code", "known_error": "In our tests on eleven compounds of Cr to Ni, VASP's U, which acts on other orbitals than our DFT code's, gave the d states 1 to 9 points more of the valence edge, in one made the lowest empty state another band's, and moved the d states' centre up by up to 0.4 eV and the anion's p down by up to 0.6 in the five where those were compared, while another choice of orbitals often changes a share by 10 to 60% of itself."}, "notes": ["Our DFT code projects the states on free atoms' orbitals, made orthogonal by Löwdin's method, and our own script averages over energy, so counts and shares are approximate.", "A shell's centre is the mean energy of the middle 80% of its filled states, over all its element's atoms, and its marks are the means around their 10% and 90% points. Its count includes its share of the bonds, so a formally empty shell has one too.", "What a shell has below the lowest energy that is counted, as in the 2s bands of N, O and F, is left out, so its count can be short.", "Energies are from the valence-band top, and states are counted down to −12 eV. A shell may have gaps between its marks, so its centre is a mean and needn't be a level. Weight in a distant band can pull a mark far out, and the centre too.", "The U lowers the filled states of the shell that it acts on and raises the empty ones, so these figures depend on its size.", "The shares of the highest filled and the lowest empty state are means over any states that are degenerate with them. Those within 0.3 eV can differ, since a flatter band nearby can outweigh that state.", "The rest of the states lies in shells that aren't named, such as most elements' outer s, or in no orbital, as between the atoms. Most metals' empty p shells aren't projected on, so their neighbours' counts and shares take in part of that weight.", "The remaining notes are on the crystal's structure and ground state.", "In our tests on oxides, the gap in r²SCAN with a U missed measured ones by 0.5 eV on average, and was about as often too wide as too narrow.", "r²SCAN+U can choose the wrong magnetic order, or give one to a crystal that really has none."], "caution": "The crystal's structure or ground state is in some doubt; see the notes after the results.", "values": {"filled_shells": {"Mn 3d": {"electrons_per_atom": 4.9, "centre_eV": -4.96, "lower_mark_eV": -7.4, "upper_mark_eV": -1.7}, "O 2p": {"electrons_per_atom": 5.0, "centre_eV": -4.66, "lower_mark_eV": -6.9, "upper_mark_eV": -2.6}}, "shares_within_0.3_eV_of_the_valence_band_top_percent": {"Mn 3d": 59, "O 2p": 38, "the rest": 3}, "shares_within_0.3_eV_of_the_conduction_band_bottom_percent": {"Mn 3d": 52, "O 2p": 42, "the rest": 6}, "shares_of_the_highest_filled_state_percent": {"Mn 3d": 53, "O 2p": 44, "the rest": 3}, "shares_of_the_lowest_empty_state_percent": {"Mn 3d": 54, "O 2p": 40, "the rest": 7}}, "structure": {"cell": {"a": 5.853, "c": 14.742}, "sites": [["Mg", "3a", 0, 0, 0], ["Mn", "3b", 0, 0, 0.5], ["Mn", "9d", 0.5, 0, 0.5], ["O", "6c", 0, 0, 0.2323], ["O", "18h", 0.1499, 0.8501, 0.097]], "relaxed_in": "r²SCAN+U (U = 1.7 eV on Mn)", "starting_structure": "a calculated one from the Alexandria database"}, "ground_state": {"method": "r²SCAN+U", "program": "our DFT code", "energy_above_hull_meV_per_atom": 78, "magnetic_order": "antiferromagnetic", "kind_of_order_is_decided_in_this_method": false}, "notes_on_the_results": {"notes": ["The remaining notes are on the crystal's structure and ground state.", "Another structure of this formula, one from the Materials Project in space group R-3m too but with its atoms arranged differently, lies 26 meV per atom below the crystal.", "The magnetic order is undecided, since the lowest states are too close to rank with confidence.", "The gap depends on the order: in r²SCAN+U and on the same k-points, another state, with a net moment of 4.0 μB per formula unit, has a gap that is 0.16 eV narrower.", "The electrons with a U may settle in several states, and this is the lowest that a search found in this cell."]}, "run_times": {"this_property": ["Our DFT code, r²SCAN+U single point with density of states (26 atoms, 6×6×6 k-mesh, 11×11×11 k-mesh for the density of states, spin-polarised): 85 s on 16 vCPUs (AMD EPYC)."]}}